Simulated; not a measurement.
{"formula": "Cr2CoB2", "space_group": "P4/mbm", "property": "plasma frequency and Fermi velocity", "method": {"name": "r²SCAN", "program": "The DFT code and BoltzTraP2 26.3.1", "known_error": "In our tests on 28 metals, its plasma frequencies missed the measured ones by 13% in the median and were mostly too high, most of all in the magnets Fe and FeSn, at 1.7 and 2.6 times the measured."}, "notes": ["BoltzTraP2 interpolated the bands from 539 irreducible k-points. The sums over the Fermi surface are at 300 K, without spin–orbit coupling. The plasma frequency is Drude's, unscreened. All electrons are taken to have one mean free path λ, which isn't calculated. Correlations that make electrons heavier are left out.", "These are the figures of the magnetic order that is given, and can change much with that order.", "The remaining notes are on the crystal's structure and ground state.", "r²SCAN puts the magnetic metals Cr, Fe and Co too low in energy beside many of their compounds, so one that has been made can seem unstable, most of all where that element is among its competing phases.", "r²SCAN can give a metal moments that are too large, or that the real one lacks, and can choose the wrong order."], "values": {"plasma_frequency_eV": 2.85, "rms_fermi_velocity_1e5_m_per_s": 2.44, "resistivity_times_mean_free_path_1e-16_ohm_m2": 16.9, "lowest_plasma_frequency_eV": 2.67, "highest_plasma_frequency_eV": 3.18, "resistivity_times_mean_free_path_along_best_axis_1e-16_ohm_m2": 13.6, "resistivity_times_mean_free_path_along_worst_axis_1e-16_ohm_m2": 19.2, "spin_polarisation_of_current_percent": -11}, "structure": {"cell": {"a": 5.488, "c": 2.973}, "sites": [["Cr", "4g", 0.1735, 0.6735, 0], ["Co", "2b", 0, 0, 0.5], ["B", "4h", 0.3845, 0.8845, 0.5]], "relaxed_in": "r²SCAN", "starting_structure": "a calculated one from the Alexandria database"}, "ground_state": {"method": "r²SCAN", "program": "dft", "energy_above_hull_meV_per_atom": 25, "magnetic_order": "ferromagnetic"}, "notes_on_the_results": {"notes": ["The plasma frequency is 2.67 eV in the ab plane and 3.18 along c, with a root mean square of 2.85.", "The resistivity times λ is 19.2 × 10⁻¹⁶ Ω m² in the ab plane and 13.6 along c, with a harmonic mean of 16.9.", "The mean plasma frequency is 1.90 eV for the majority spin and 2.13 eV for the minority spin, which add in squares. In these sums the two spins have 0.35 and 0.12 states per eV and atom, with root-mean-square velocities of 1.89 and 3.57 × 10⁵ m/s. With one relaxation time, the current's spin polarisation is 11%, in favour of the minority spin."]}, "run_times": {"this_property": ["r²SCAN single point with band energies, 5 runs (10 atoms, 980 k-points, spin-polarised): from 12 s (bands at 90 k-points) to 21 s (bands at 320 k-points) on 16 vCPUs (AMD EPYC), summing to 88 s.", "BoltzTraP2, band interpolation and Boltzmann transport, 3 runs (10 atoms, 15 bands): from 8 s (90 irreducible k-points) to 12 s (539 irreducible k-points) on 4 vCPUs (Intel Xeon), summing to 29 s.", "Together these used 25 vCPU-minutes."]}}